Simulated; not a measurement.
{"formula": "Rb2(HF)(BF4)F", "space_group": "Cm", "property": "electric field gradients and quadrupole couplings", "method": {"name": "r²SCAN", "program": "dft", "known_error": "In our tests on 74 crystals, 83 quadrupole couplings of various elements lay typically 10% from the measured ones, and within 25% four times in five, though small ones can be far off."}, "notes": ["The gradients are for atoms at rest. Vzz is the tensor's principal value of largest size. A coupling is the size of eQVzz/h, for the isotope's tabulated quadrupole moment Q (Stone, IAEA, INDC(NDS)-0833, 2021). A site's number counts its element's sites in the structure's order.", "Our tests had no ²H.", "The remaining notes are on the crystal's structure and ground state.", "The gap of a halide in r²SCAN is typically 25 to 35% too narrow, by our tests."], "values": {"sites": {"Rb": {"Vzz_1e21_V_per_m2": 3.54, "asymmetry": 0.6, "isotope": "87Rb", "quadrupole_coupling_size_MHz": 11.4, "highest_NQR_line_MHz": 6.05}, "B": {"Vzz_1e21_V_per_m2": 0.22, "asymmetry": 0.49, "Vzz_axis": "towards a neighbouring F", "isotope": "11B", "quadrupole_coupling_size_MHz": 0.217, "highest_NQR_line_MHz": 0.113}, "H": {"Vzz_1e21_V_per_m2": 1.07, "asymmetry": 0.01, "isotope": "2H", "quadrupole_coupling_size_MHz": 0.074, "highest_NQR_line_MHz": 0.056}, "F1": {"Vzz_1e21_V_per_m2": 13.2, "asymmetry": 0.0}, "F2": {"Vzz_1e21_V_per_m2": 13.7, "asymmetry": 0.02}, "F3": {"Vzz_1e21_V_per_m2": 6.79, "asymmetry": 0.0}, "F4": {"Vzz_1e21_V_per_m2": 13.7, "asymmetry": 0.05}, "F5": {"Vzz_1e21_V_per_m2": 14.4, "asymmetry": 0.06}}}, "structure": {"cell": {"a": 8.051, "b": 8.014, "c": 5.778, "beta": 124.82}, "sites": [["Rb", "4b", 0, 0.2377, 0], ["B", "2a", 0.4672, 0, 0.4717], ["H", "2a", 0.8924, 0, 0.4081], ["F", "2a", 0.3411, 0, 0.1723], ["F", "2a", 0.3412, 0, 0.567], ["F", "2a", 0.7998, 0, 0.1494], ["F", "2a", 0.9678, 0, 0.6304], ["F", "4b", 0.0847, 0.3558, 0.5615]], "relaxed_in": "r²SCAN", "starting_structure": "a calculated one from the Alexandria database"}, "ground_state": {"method": "r²SCAN", "program": "dft", "energy_above_hull_meV_per_atom": 30, "magnetic_order": "none"}, "notes_on_the_results": {"notes": ["By Löwdin's projections, B's p orbital along the axis of Vzz holds 0.52 electrons, and the two across it 0.52 each on average. These counts move charge from anions to cations, so they compare only between sites with like neighbours, and to about 0.03 electron. In our tests an imbalance of under 0.2 electron followed the gradient poorly."]}, "run_times": {"this_property": ["r²SCAN single point with electric field gradients (10 atoms, 252 k-points): 23 s on 4 vCPUs (Intel Xeon).", "r²SCAN single point (10 atoms, 252 k-points): 32 s on 4 vCPUs (Intel Xeon).", "Together these used 3.7 vCPU-minutes."]}}